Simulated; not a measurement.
{"formula": "Sc3RuGa3", "space_group": "C2/m", "property": "Bader charges", "method": {"name": "r²SCAN, with Bader's analysis of the density", "program": "our DFT code", "known_error": "In our tests on over 100 crystals, our DFT code's and VASP's mean charges of an element differed by 0.01 e in the median, and by about 0.3 e at most, in perchlorates, where our DFT code's match a calculation with all the electrons."}, "notes": ["Sites are numbered by element in the order of the structure's list, and are given only where an element's atoms differ by 0.05 e or more.", "A Bader charge is not an oxidation state: in a salt it's usually smaller, and in an alloy it also counts how the atoms share the space.", "Our own script averages the atoms' charges, and gives any maximum of the density on a bond between two like atoms of a non-metal or metalloid to those atoms.", "Electrons between the atoms, as in an electride, count as an atom's unless the density has a maximum there."], "caution": "The crystal's structure or ground state is in some doubt; see the notes after the results.", "values": {"mean_charges_e": {"Sc": 1.51, "Ru": -1.52, "Ga": -1.0}, "charges_of_unlike_sites_e": {"Sc1": 1.54, "Sc2": 1.48, "Sc3": 1.51, "Ga1": -0.38, "Ga2": -1.35, "Ga3": -1.28}, "mean_basin_volumes_Å3": {"Sc": 12.2, "Ru": 23.9, "Ga": 23.4}}, "structure": {"cell": {"a": 10.466, "b": 3.667, "c": 14.262, "beta": 107.05}, "sites": [["Sc", "4i", 0.0258, 0, 0.3793], ["Sc", "4i", 0.117, 0, 0.9235], ["Sc", "4i", 0.2377, 0, 0.2393], ["Ru", "4i", 0.2747, 0, 0.6228], ["Ga", "4i", 0.3644, 0, 0.4666], ["Ga", "4i", 0.3925, 0, 0.9258], ["Ga", "4i", 0.4838, 0, 0.7758]], "relaxed_in": "r²SCAN", "starting_structure": "a calculated one from the Alexandria database"}, "ground_state": {"method": "r²SCAN", "program": "our DFT code", "energy_above_hull_meV_per_atom": 69, "magnetic_order": "none"}, "notes_on_the_results": {"notes": ["The remaining notes are on the crystal's structure and ground state.", "Started from a learned potential's guess instead, DFT relaxes the crystal into another form, with space group C2/m and 18.82 Å³ per atom, which is 3 meV per atom lower."]}, "run_times": {"this_property": ["Our DFT code, r²SCAN single point with Bader charges (14 atoms, 405 k-points): 15 s on 16 vCPUs (AMD EPYC)."]}}